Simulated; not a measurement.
{"formula": "C8H14O4", "space_group": "P2_1/c", "property": "Bader charges", "method": {"name": "r²SCAN+rVV10, with Bader's analysis of the density", "program": "our DFT code", "known_error": "In our tests on over 100 crystals, our DFT code's and VASP's mean charges of an element differed by 0.01 e in the median, and by about 0.3 e at most, in perchlorates, where our DFT code's match a calculation with all the electrons."}, "notes": ["Sites are numbered by element in the order of the structure's list, and are given only where an element's atoms differ by 0.05 e or more.", "A Bader charge is not an oxidation state: in a salt it's usually smaller, and in an alloy it also counts how the atoms share the space.", "Our own script averages the atoms' charges, and gives any maximum of the density on a bond between two like atoms of a non-metal or metalloid to those atoms.", "The remaining notes are on the crystal's structure and ground state.", "In a crystal of molecules, the gap in r²SCAN+rVV10 was typically 35 to 45% narrower than by G₀W₀ in our tests."], "values": {"mean_charges_e": {"C": 0.52, "H": 0.04, "O": -1.17}, "charges_of_unlike_sites_e": {"C1": 1.72, "C2": -0.02, "C3": 0.42, "C4": -0.01, "H1": 0.04, "H2": 0.01, "H3": 0.01, "H4": 0.06, "H5": 0.03, "H6": 0.04, "H7": 0.06, "O1": -1.13, "O2": -1.22}, "mean_basin_volumes_Å3": {"C": 8.0, "H": 6.8, "O": 15.2}}, "structure": {"cell": {"a": 4.142, "b": 9.868, "c": 11.065, "beta": 90.96}, "sites": [["C", "4e", 0.1221, 0.0248, 0.0483], ["C", "4e", 0.1742, 0.2128, 0.2716], ["C", "4e", 0.3252, 0.2203, 0.1484], ["C", "4e", 0.3808, 0.1368, 0.6049], ["H", "4e", 0.0463, 0.7271, 0.7251], ["H", "4e", 0.1506, 0.0843, 0.5917], ["H", "4e", 0.1195, 0.1082, 0.2961], ["H", "4e", 0.3425, 0.2544, 0.3387], ["H", "4e", 0.5107, 0.1363, 0.5199], ["H", "4e", 0.5217, 0.0817, 0.6731], ["H", "4e", 0.5482, 0.1618, 0.1467], ["O", "4e", 0.1052, 0.1577, 0.0587], ["O", "4e", 0.3002, 0.55, 0.6046]], "relaxed_in": "r²SCAN+rVV10", "starting_structure": "a measured one from the Crystallography Open Database"}, "ground_state": {"method": "r²SCAN+rVV10", "program": "our DFT code", "energy_above_hull_meV_per_atom": 148, "magnetic_order": "none"}, "notes_on_the_results": {"notes": ["The basins leave out 2% of the cell, where the density is under 0.001 electrons per bohr³.", "The remaining notes are on the crystal's structure and ground state.", "Its volume ends 5% smaller than in the measured structure from which it began. The calculation leaves out thermal and zero-point expansion."]}, "run_times": {"this_property": ["Our DFT code, r²SCAN+rVV10 single point with Bader charges (52 atoms, 84 k-points): 26 s on 16 vCPUs (Intel Xeon)."]}}